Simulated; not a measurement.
{"formula": "Gd2W3O12", "space_group": "C2/c", "property": "orbital make-up of the electronic states", "method": {"name": "r²SCAN, with Löwdin's projections of the states", "program": "our DFT code", "known_error": "In our tests on 61 crystals, our DFT code and VASP agreed within 0.05 eV on a centre and 1 point on a share nine times in ten, but another choice of orbitals often changes a share by 10 to 60% of itself, and typically moves a centre by 0.1 eV, or by 0.3 for an early metal's d and 0.7 for a metal's p."}, "notes": ["Our DFT code projects the states on free atoms' orbitals, made orthogonal by Löwdin's method, and our own script averages over energy, so counts and shares are approximate.", "A shell's centre is the mean energy of the middle 80% of its filled states, over all its element's atoms, and its marks are the means around their 10% and 90% points. Its count includes its share of the bonds, so a formally empty shell has one too.", "What a shell has below the lowest energy that is counted, as in the 2s bands of N, O and F, is left out, so its count can be short.", "r²SCAN puts Gd's filled 4f states about 3 eV too high, and its empty ones too low.", "Energies are from the valence-band top, and states are counted down to −12 eV. A shell may have gaps between its marks, so its centre is a mean and needn't be a level. Weight in a distant band can pull a mark far out, and the centre too.", "The shares of the highest filled and the lowest empty state are means over any states that are degenerate with them. Those within 0.3 eV can differ, since a flatter band nearby can outweigh that state.", "The rest of the states lies in shells that aren't named, such as most elements' outer s, or in no orbital, as between the atoms. Most metals' empty p shells aren't projected on, so their neighbours' counts and shares take in part of that weight.", "The d shell of Gd is wide enough to take in part of the neighbours' states, so its weight in the filled states can be too high.", "These states are calculated without spin–orbit coupling, which would split Gd 4f and W 5d.", "The remaining notes are on the crystal's structure and ground state.", "In a wide-gap oxide of Ti, V, Nb, Ta, Mo or W, the gap in r²SCAN is typically 0 to 15% below the measured edge of absorption, by our tests.", "r²SCAN can choose the wrong magnetic order, or give one to a crystal that really has none."], "caution": "The crystal's structure or ground state is in some doubt; see the notes after the results.", "structure": {"cell": {"a": 7.67, "b": 11.437, "c": 11.44, "beta": 109.84}, "sites": [["Gd", "8f", 0.1779, 0.1267, 0.0933], ["W", "4e", 0, 0.8816, 0.25], ["W", "8f", 0.1564, 0.3574, 0.5516], ["O", "8f", 0.0132, 0.041, 0.891], ["O", "8f", 0.0722, 0.2986, 0.9587], ["O", "8f", 0.1125, 0.2128, 0.4228], ["O", "8f", 0.1382, 0.4665, 0.4412], ["O", "8f", 0.1967, 0.2081, 0.7798], ["O", "8f", 0.2253, 0.4301, 0.6985]], "relaxed_in": "r²SCAN", "starting_structure": "a calculated one from the Materials Project"}, "values": {"filled_shells": {"Gd 5d": {"electrons_per_atom": 1.1, "centre_eV": -2.93, "lower_mark_eV": -4.6, "upper_mark_eV": -0.8}, "Gd 4f": {"electrons_per_atom": 7.0, "centre_eV": -2.11, "lower_mark_eV": -2.6, "upper_mark_eV": -1.6}, "W 5d": {"electrons_per_atom": 3.1, "centre_eV": -3.77, "lower_mark_eV": -4.8, "upper_mark_eV": -2.2}, "O 2p": {"electrons_per_atom": 4.8, "centre_eV": -2.1, "lower_mark_eV": -4.3, "upper_mark_eV": -0.4}}, "shares_within_0.3_eV_of_the_valence_band_top_percent": {"O 2p": 95, "Gd 4f": 1, "Gd 5d": 1, "W 5d": 1, "the rest": 2}, "shares_within_0.3_eV_of_the_conduction_band_bottom_percent": {"W 5d": 58, "O 2p": 20, "Gd 5d": 10, "Gd 4f": 7, "the rest": 4}, "shares_of_the_highest_filled_state_percent": {"O 2p": 97, "Gd 5d": 1, "Gd 4f": 1, "the rest": 2}, "shares_of_the_lowest_empty_state_percent": {"W 5d": 60, "Gd 5d": 22, "O 2p": 16, "the rest": 3}, "other_spins_edge_below_the_valence_band_top_eV": 0.01, "other_spins_edge_above_the_conduction_band_bottom_eV": 0.1, "top_and_bottom_have_opposite_spins": false}, "ground_state": {"method": "r²SCAN", "program": "our DFT code", "energy_above_hull_meV_per_atom": 0, "magnetic_order": "ferromagnetic", "kind_of_order_is_decided_in_this_method": false}, "notes_on_the_results": {"notes": ["The remaining notes are on the crystal's structure and ground state.", "Learned potentials relaxed some other structures of this formula and put them higher, and DFT didn't calculate them, so one may still be lower.", "The magnetic order is undecided, since the lowest states are too close to rank with confidence.", "The gap depends on the order: in r²SCAN and on the same k-points, another state, with opposed spins and no net moment, has a gap that is 0.05 eV wider."]}, "run_times": {"this_property": ["Our DFT code, r²SCAN single point with density of states (34 atoms, 48 k-points, 486-point k-mesh for the density of states, spin-polarised): 3.5 min on 16 vCPUs (AMD EPYC)."]}}